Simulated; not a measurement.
{"formula": "Cu3SnS4", "space_group": "P-43m", "property": "Mössbauer parameters", "of": {"nucleus": "119Sn"}, "method": {"name": "r²SCAN", "program": "dft", "known_error": "In our tests its isomer shifts missed 27 measured ones by 0.12 mm/s on average, and its splittings were typically a quarter off, and too large for tin(II)."}, "notes": ["The parameters are for atoms at rest. Velocities are for the γ ray of 23.87 keV.", "The isomer shift is against CaSnO₃ or SnO₂, from the density at the nucleus by a straight line that is fitted to the measured shifts of 27 sites. How well it ranks similar crystals hasn't been tested.", "The values leave out spin–orbit coupling."], "values": {"sites": {"Sn": {"isomer_shift_mm_per_s": 1.64, "quadrupole_splitting_mm_per_s": 0}}}, "structure": {"cell": {"a": 5.356}, "sites": [["Cu", "3c", 0, 0.5, 0.5], ["Sn", "1a", 0, 0, 0], ["S", "4e", 0.2627, 0.2627, 0.2627]], "relaxed_in": "r²SCAN", "starting_structure": "a calculated one, made by putting other elements into a structure from the Materials Project or the Crystallography Open Database and relaxing it with the learned potential PET-OMat"}, "ground_state": {"method": "r²SCAN", "program": "dft", "energy_above_hull_meV_per_atom": 0, "magnetic_order": "none"}, "notes_on_the_results": {"notes": ["By Löwdin's projections, Sn's valence shell holds 1.24 s and 1.96 p electrons. These counts move charge from anions to cations, so they compare only between sites with like neighbours, and to about 0.03 electron. In a few test crystals an s electron was worth about +3.6 mm/s of shift, and a p electron −0.4."]}, "run_times": {"this_property": ["r²SCAN single point with electric field gradients, 2 runs (8 atoms): 18 s (1,372 k-points) and 28 s (2,916 k-points) on 4 vCPUs (AMD EPYC).", "r²SCAN single point (8 atoms, 9×9×9 k-mesh): 15 s on 4 vCPUs (AMD EPYC).", "Together these used 4.1 vCPU-minutes."]}}